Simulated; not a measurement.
{"reaction": "[BMe2(OMe)]2 → 2 BMe2(OMe)", "what": "Splitting the dimer of methoxydimethylborane, in the gas", "ligands": {"Me": "methyl", "OMe": "methoxo"}, "about": "Each species is calculated as one uncharged molecule in vacuum, in its lowest form found, whatever its form in a real solid, liquid or vapour. Molecules are chosen to fill series, and some have never been made.", "series": ["Splitting the dimer of MMe2(OMe), in the gas", "Splitting the dimer of B(OMe)Z2, in the gas", "Splitting the dimer of BMe2Z, in the gas"], "method": {"program": "The DFT code, in Gaussian basis sets, with all electrons and scalar relativity (X2C).", "structures": "Shapes, conformers and spins were searched with the learned potential OrbMol-v2. The lowest few of each spin were then relaxed in PBE0-D3(BJ), which also gave the harmonic vibrations. That used x2c-TZVPPall on C and H, and the energies' basis on other atoms.", "energies": "Single points on those structures, each with a search for lower electronic states, in x2c-TZVPPall (quadruple zeta from K on) with added diffuse functions, and with no counterpoise correction. Open shells are unrestricted, and so is a singlet where that lowers it. Each species has the spin that is lowest in ωB97M-V, which is the main method. ωB97M(2) is a double hybrid.", "CCSD(T)": "On restricted Hartree–Fock orbitals, in x2c-TZVPPall, plus MP2's change on going to x2c-QZVPPall with added diffuse functions. Hf to Hg instead have cc-pwCVTZ-PP and cc-pwCVQZ-PP, with core potentials. The valence is correlated, with any shells just under it, and the rest is frozen. It isn't extrapolated to a complete basis.", "thermal_terms": "An ideal gas at 1 bar, of rigid rotors with PBE0-D3(BJ)'s unscaled harmonic vibrations. The entropy of modes under about 100 cm⁻¹ is damped by Grimme's formula. Only one conformer counts, so entropies and free energies of floppy molecules are rough. All the methods share these terms, and the spin–orbit shift.", "charges_and_bond_orders": "Intrinsic charges and spin populations come from the DFT code's own form of intrinsic atomic orbitals, and bond orders are Wiberg–Mayer indices in similar orbitals.", "spin_orbit_coupling": "Only degenerate radicals' first-order lowering is counted, from their PBE0 orbitals, or for a free atom from the DFT code's built-in PBE atom."}, "check_against_measurements": "This reaction counts as unchecked, as the check had too few cases like it. On 20 measured enthalpies of splitting dimers (halides of Li, Na, K, Al, Ga, In, Sn and Fe, and Al2Me6), ωB97M-V is off by a mean of 5 kJ/mol (3.1%), and passes the marks that were set beforehand.", "check_of_the_search": "Of 139 random reactions that were searched again, with 2.5 times the effort and other random starts, 0 of 263 species and 2 of 32 saddles came out over 4 kJ/mol lower. The largest fall in a barrier was 41 kJ/mol (13%). The reaction enthalpies moved by a mean of 0.1 kJ/mol (0.04%). That leaves out 1 whose repeat hadn't ended.", "products_less_reactants": {"enthalpy_at_298_K_kJ_per_mol": {"ωB97M-V": 25.3, "PBE0-D3(BJ)": 22.9, "r²SCAN-D4": 19.3, "ωB97M(2)": 24.9, "CCSD(T)": 29.4}, "agreement": "The 5 values agree on its sign. They span 10 kJ/mol, or 40% of ωB97M-V's.", "its_parts_kJ_per_mol": {"ωB97M-V electronic energy": 32.4, "spin–orbit shift": 0.0, "PBE0-D3(BJ) zero-point energy": -11.9, "heating to 298 K": 4.9}, "PBE0-D3(BJ)_entropy_at_298_K_J_per_mol_K": 229, "ωB97M-V_Gibbs_energy_at_1_bar_kJ_per_mol": {"298 K": -43, "500 K": -87, "700 K": -128}, "D3(BJ)_dispersion's_part_of_PBE0's_value_kJ_per_mol": 24.7}, "ceilings_on_the_rate": {"method": "A rough ceiling, as no path was searched: the equilibrium constant, times the rate at which the two products would rejoin if every collision of hard spheres 5 Å across did so, and at most kT/h. A barrier to rejoining, a change of spin or the need to line up makes the real rate lower, perhaps by powers of ten. It's the forward rate alone, in the high-pressure limit, so a small molecule at a reactor's pressure can be far slower, and a surface far faster. The rates aren't checked against measurements, and an error of 10 kJ/mol changes one 8-fold at 300 °C. The methods share their entropies, whose error can be tenfold too, and isn't in the spread.", "200 °C": "In every method it's at the cap that kT/h sets, 10^13.0 per s, so the energies don't limit it.", "300 °C": "In every method it's at the cap that kT/h sets, 10^13.1 per s, so the energies don't limit it.", "400 °C": "In every method it's at the cap that kT/h sets, 10^13.1 per s, so the energies don't limit it."}, "species": [{"species": "[BMe2(OMe)]2", "name": "methoxydimethylborane dimer", "formula": "C6H18B2O2", "spin": "singlet", "starts_relaxed": {"by the learned potential": 64, "by DFT, until clearly higher": 4}, "in_PBE0-D3(BJ)": {"bonds_to_the_centre": [{"ligand": "Me", "count": 4, "distances_Å": {"B–C": 1.591}, "bond_order": 0.97, "relaxed_force_constant_N_per_m": 340, "ligand's_intrinsic_charge_e": -0.18}, {"ligand": "OMe", "count": 2, "binds": "bridging", "distances_Å": {"B–O": [1.563, 1.563]}, "sum_of_those_bonds'_orders": 1.32, "ligand's_intrinsic_charge_e": -0.06}], "angles_degrees": {"C–B–C": [118], "C–B–O": [110, 114], "O–B–O": [87]}, "distance_between_the_centres_Å": 2.263, "bond_order_between_the_centres": 0.03, "centre's_charge_e": {"intrinsic": 0.42, "Bader": 2.12}, "dipole_moment_D": 0.0, "highest_filled_level_eV": -7.14, "orbital_gap_eV": 6.89, "zero_point_energy_kJ_per_mol": 642.7, "entropy_at_298_K_J_per_mol_K": 465, "strongest_harmonic_infrared_bands_[cm⁻¹,km/mol]": [[1035, 432], [1107, 279], [1165, 243], [1329, 122], [1339, 210]], "atoms_Å": "B 0.000 0.000 0.000; C -0.498 -0.931 -1.190; H -1.162 -0.361 -1.848; H -1.059 -1.806 -0.851; H 0.327 -1.281 -1.816; C 0.803 1.318 -0.385; H 1.131 1.897 0.482; H 0.224 1.981 -1.035; H 1.703 1.048 -0.947; C 1.339 -2.040 0.944; O 0.738 -0.777 1.138; H 0.612 -2.786 0.620; H 1.790 -2.355 1.884; H 2.117 -1.939 0.189; B -0.418 -0.530 2.160; C 0.080 0.401 3.350; H 0.743 -0.168 4.008; H 0.641 1.276 3.011; H -0.746 0.752 3.976; C -1.222 -1.848 2.546; H -1.549 -2.427 1.678; H -0.642 -2.512 3.195; H -2.120 -1.579 3.108; C -1.757 1.509 1.216; O -1.156 0.246 1.022; H -1.032 2.255 1.541; H -2.207 1.824 0.275; H -2.538 1.407 1.969"}}, {"species": "BMe2(OMe)", "name": "methoxydimethylborane", "formula": "C3H9BO", "spin": "singlet", "starts_relaxed": {"by the learned potential": 24, "by DFT, until clearly higher": 1}, "in_PBE0-D3(BJ)": {"bonds_to_the_centre": [{"ligand": "Me", "count": 2, "distances_Å": {"B–C": 1.568}, "bond_order": 1.01, "relaxed_force_constant_N_per_m": 376, "ligand's_intrinsic_charge_e": -0.15}, {"ligand": "OMe", "count": 1, "distances_Å": {"B–O": 1.361}, "bond_order": 1.2, "relaxed_force_constant_N_per_m": 617, "ligand's_intrinsic_charge_e": -0.18}], "angles_degrees": {"C–B–C": [123], "C–B–O": [116, 121]}, "centre's_charge_e": {"intrinsic": 0.49, "Bader": 2.12}, "dipole_moment_D": 1.32, "highest_filled_level_eV": -8.1, "orbital_gap_eV": 7.89, "zero_point_energy_kJ_per_mol": 315.4, "entropy_at_298_K_J_per_mol_K": 347, "strongest_harmonic_infrared_bands_[cm⁻¹,km/mol]": [[1164, 56], [1341, 157], [1377, 326], [1503, 80], [3136, 69]], "atoms_Å": "B 0.000 0.000 0.000; C 0.971 -0.679 1.028; H 1.797 -0.005 1.275; H 0.452 -0.862 1.974; H 1.385 -1.622 0.671; C -0.702 1.382 0.281; H -0.399 2.131 -0.460; H -0.472 1.782 1.268; H -1.791 1.305 0.194; C -1.062 -0.172 -2.174; O -0.210 -0.669 -1.166; H -1.023 -0.864 -3.015; H -2.095 -0.103 -1.823; H -0.743 0.816 -2.516"}}], "notes_on_the_results": {"remarks": ["The dimer is bridged by 2 OMe."]}, "run_times": ["search over shapes, conformers and spins, with the learned potential OrbMol-v2, 2 runs (14 to 28 atoms): 51 to 379 s each on 4 vCPUs (AMD EPYC).", "PBE0-D3(BJ) relaxations and vibrations, in the DFT code (28 atoms): 180 s on 16 vCPUs (AMD EPYC).", "single points in four functionals, with PBE0's charges and bond orders, in the DFT code (28 atoms): 113 s on 16 vCPUs (AMD EPYC).", "PBE0-D3(BJ) relaxations and vibrations, in the DFT code (14 atoms): 72 s on 4 vCPUs (AMD EPYC).", "single points in four functionals, with PBE0's charges and bond orders, in the DFT code (14 atoms): 70 s on 4 vCPUs (AMD EPYC).", "CCSD(T) in a triple-zeta basis, and MP2 in a quadruple-zeta one, in the DFT code (28 atoms): 25 s on one H200.", "CCSD(T) in a triple-zeta basis, and MP2 in a quadruple-zeta one, in the DFT code (14 atoms): 49 s on 16 vCPUs (AMD EPYC)."]}